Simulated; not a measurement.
{"formula": "Ca3Cu4Ge4", "space_group": "Immm", "property": "Bader charges", "method": {"name": "r²SCAN, with Bader's analysis of the density", "program": "our DFT code", "known_error": "In our tests on over 100 crystals, our DFT code's and VASP's mean charges of an element differed by 0.01 e in the median, and by about 0.3 e at most, in perchlorates, where our DFT code's match a calculation with all the electrons."}, "notes": ["Sites are numbered by element in the order of the structure's list, and are given only where an element's atoms differ by 0.05 e or more.", "A Bader charge is not an oxidation state: in a salt it's usually smaller, and in an alloy it also counts how the atoms share the space.", "Our own script averages the atoms' charges, and gives any maximum of the density on a bond between two like atoms of a non-metal or metalloid to those atoms.", "Electrons between the atoms, as in an electride, count as an atom's unless the density has a maximum there."], "values": {"mean_charges_e": {"Ca": 1.41, "Cu": -0.32, "Ge": -0.74}, "charges_of_unlike_sites_e": {"Cu1": -0.19, "Cu2": -0.46, "Ge1": -0.84, "Ge2": -0.63}, "mean_basin_volumes_Å3": {"Ca": 13.9, "Cu": 17.7, "Ge": 24.2}}, "structure": {"cell": {"a": 4.163, "b": 4.166, "c": 24.128}, "sites": [["Ca", "2a", 0, 0, 0], ["Ca", "4j", 0.5, 0, 0.1506], ["Cu", "4i", 0, 0, 0.2498], ["Cu", "4j", 0.5, 0, 0.4026], ["Ge", "4i", 0, 0, 0.4489], ["Ge", "4j", 0.5, 0, 0.3038]], "relaxed_in": "r²SCAN", "starting_structure": "a calculated one from the Alexandria database"}, "ground_state": {"method": "r²SCAN", "program": "our DFT code", "energy_above_hull_meV_per_atom": 7, "magnetic_order": "none"}, "run_times": {"this_property": ["Our DFT code, r²SCAN single point with Bader charges (11 atoms, 400 k-points): 47 s on 4 vCPUs (AMD EPYC)."]}}